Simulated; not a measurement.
{"formula": "HfZr2Ti", "space_group": "I-4m2", "property": "magnetic ground state among collinear orders", "method": {"name": "r²SCAN", "program": "dft", "known_error": "On metals with no moment on V to Ni or in an f shell in our tests, it told rightly whether a magnet has a net moment or is an antiferromagnet in 4 of 7, gave moments to 7 of 18 that have no magnetic order, and made weak magnets' moments several times too large. Its competing phases and elements may have used any of our builds. Put on one zero, their energies agreed within 0.13 meV per atom in nine of ten, but about one magnetic run in fifty ended in another state."}, "notes": ["The moments are spins alone, and a site's is that within a sphere whose radius is about 0.4 of its atom's shortest bond.", "A label such as Zr2 counts that element's sites, in the structure's order.", "The values with spin–orbit coupling rest on a further run, with no atom moved and the spins started along c. All the others leave it out."], "caution": "Some of these results are doubtful; see the notes after them.", "values": {"magnetic_order": "ferromagnetic", "kind_of_order_is_decided_in_this_method": false, "net_moment_μB_per_formula_unit": 0.53, "magnetisation_T": 0.072, "site_moments_μB": {"Zr2": -0.12, "Ti": 0.63}, "spin_polarisation_at_fermi_level_percent": -9, "with_spin_orbit": {"sizes_of_spin_moments_μB": {"Ti": 0.62}, "net_spin_moment_μB_per_formula_unit": 0.53}, "without_it_on_the_same_k_points": {"sizes_of_spin_moments_μB": {"Ti": 0.63}, "net_spin_moment_μB_per_formula_unit": 0.53}, "list_of_orders": [{"order": "parallel spins", "energy_meV_per_magnetic_atom": 0}, {"order": "spins opposed in all of the Ti–Ti pairs at 4.44 Å", "energy_meV_per_magnetic_atom": 6.0}, {"order": "no moments", "energy_meV_per_magnetic_atom": 6.9}]}, "structure": {"cell": {"a": 4.433, "c": 8.81}, "sites": [["Hf", "2a", 0, 0, 0], ["Zr", "2b", 0, 0, 0.5], ["Zr", "2c", 0, 0.5, 0.25], ["Ti", "2d", 0, 0.5, 0.75]], "relaxed_in": "r²SCAN", "starting_structure": "a calculated one from the Alexandria database"}, "ground_state": {"method": "r²SCAN", "program": "dft", "energy_above_hull_meV_per_atom": 127}, "notes_on_the_results": {"notes": ["By their coarse meshes of k-points, the list's energies can be several meV off.", "The polarisation is averaged over about 0.1 eV, and is negative since it favours the minority spin.", "The magnetic order is undecided, since the lowest states are too close to rank with confidence. One of them has opposed spins and no net moment, and the values are for another. DFT often gives a metal weak moments that the real one lacks, so this one's may not be real.", "This is the lowest state found from five collinear starts. The list's distances and energies, per Ti, are from rougher runs with fewer k-points, on the structure relaxed from parallel spins. With the two compared states relaxed and with the full k-points, the best other state lies 0.3 meV per Ti higher."]}}